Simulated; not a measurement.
{"formula": "KBi4F13", "space_group": "I-4", "property": "point defect", "of": {"defect": "interstitial H"}, "method": {"name": "r²SCAN supercell at one k-point, searched from several starting structures in PBEsol, relaxed in VASP, given its energies by single points in our DFT code, corrected for its size, and set against HSE06's band edges", "program": "VASP 6.6.1 for the supercells' structures, with our DFT code for their energies, our DFT code for the band edges and the permittivity, and pydefect 0.10.1 for the correction", "known_error": "Hydrogen's levels were 0.07 eV from measured ones on average in eight semiconductors, though in wide gaps it came out deep where a shallow state is also seen; formation energies were 0.5 eV off for Schottky and Frenkel pairs, nearly all in halides, and a like calculation of neutral oxygen vacancies was 0.8 eV off. All those tests but the oxygen vacancies' had VASP's energies for the supercells, and not our DFT code's. The cells weren't relaxed again in our DFT code, which would usually change the energies only slightly."}, "notes": ["Charges from +1 to −1 were calculated, in a supercell of 72 atoms whose images lie 11.1 Å apart. There, at one mean-value k-point, away from Γ, VASP relaxed twelve defect structures with PBEsol, and then, with r²SCAN, the best at each charge that the defect held. A relaxation stops, often at its first step in the second functional, once it is predicted to gain under 4 meV more in the first or 8 meV in the second, and that gain is counted. One that runs out of steps may have up to 50 meV left. The size correction (after Kumagai and Oba) uses a static permittivity of 19 to 31 by axis.", "Only its likeliest places were calculated, so a lower one may have been missed. Only the nearest neighbours are listed, so longer bonds may be left out. In such a compound of Bi, HSE06's gap may be too wide as well as too narrow, and the levels' depths err with it. The edges' error also passes into the formation energies of charged states, and of those with a shallow or localised carrier.", "The remaining notes are on the crystal's structure and ground state.", "Without spin–orbit coupling, the gap in r²SCAN of a compound of Pb, Bi or Po can be far wider than the real one, as it is in PbTe and Bi₂Te₃.", "With spin–orbit coupling a gap in r²SCAN is usually too narrow, so it needn't be nearer the real one than the gap without."], "values": {"host_band_gap_eV": 6.61, "stable_charges": [1, -1], "transition_levels": [{"charges": "+1/-1", "above_valence_band_eV": 4.58, "below_conduction_band_eV": 2.02}], "formation_energy_with_fermi_level_at_valence_band_top_eV": {"+1": -2.68, "0": 2.71, "-1": 6.49}, "formation_energy_with_fermi_level_in_mid_gap_eV": 0.62, "growth_for_these_energies": {"favours_the_defect": "most", "chemical_potentials_from_elements_at_0_K_eV": {"H": -0.71}, "in_equilibrium_with": ["H₂ gas at 1000 K and 1 bar"]}}, "structure": {"cell": {"a": 9.131, "c": 6.227}, "sites": [["K", "2a", 0, 0, 0], ["Bi", "8g", 0.0552, 0.2998, 0.5072], ["F", "2c", 0, 0.5, 0.25], ["F", "8g", 0.0636, 0.3579, 0.893], ["F", "8g", 0.0879, 0.8561, 0.6723], ["F", "8g", 0.118, 0.7664, 0.2759]], "relaxed_in": "r²SCAN", "starting_structure": "a guess, made by putting other elements into another crystal's structure, and relaxing or resizing it with learned potentials"}, "ground_state": {"method": "r²SCAN", "program": "our DFT code", "energy_above_hull_meV_per_atom": 0, "magnetic_order": "none"}, "notes_on_the_results": {"notes": ["Aligned by the mean electrostatic potential, HSE06's valence-band top lies 0.66 eV below r²SCAN's, and its conduction-band bottom 0.25 eV above r²SCAN's, whose gap is 5.69 eV with the supercell's settings. These values leave out spin–orbit coupling, which narrows the ground state's gap by 0.80 eV. Unless it is said below, a deep level stays put while those edges move, so its depth changes by that edge's shift.", "The formation energies and levels are from single points in our DFT code with r²SCAN, at the same k-point, on the structures that VASP relaxed: the perfect cell's and the defect's at charges of +1, 0 and −1. The elements' energies are our DFT code's too, as the chemical potentials are. The structures, the spins and the orbitals that decide which states count are VASP's. So are r²SCAN's own gap and band edges above.", "The level (+1/−1) takes more than one electron at once (negative U), and there the charge 0 lies 0.80 eV higher.", "At a charge of +1, it has 2 F at 1.08 to 1.20 Å. At a charge of −1, it has 1 Bi at 1.79 Å and 1 K at 2.67 Å.", "H₂ is taken as no richer than at 1000 K and 1 bar, and all else is at 0 K. Steam and hydrogen's other gaseous compounds are counted only as solids at 0 K, so in a crystal that hydrogen reduces easily the true formation energy is higher. With the Fermi level less than 2.68 eV above the valence-band top, or less than 0.12 eV below the conduction-band bottom, its energy is below zero, so it would form until it had pushed the Fermi level back."]}, "run_times": {"this_property": ["Our DFT code, HSE06 single point with band energies (18 atoms, 3×3×3 k-mesh, bands at 3 k-points): 64 s on 16 vCPUs (Intel Xeon).", "Our DFT code, r²SCAN single point with band energies (18 atoms, 5×5×5 k-mesh, bands at 4 k-points): 26 s on 4 vCPUs (Intel Xeon).", "Our DFT code, r²SCAN DFPT Γ-point phonons, permittivity and Born charges with their ground state (18 atoms, 32 k-points, further k-points of its own for the field's response): 33 s on 16 vCPUs (AMD EPYC).", "pydefect, finite-size charge corrections, 12 runs: 2 to 4 s each on 4 vCPUs, summing to 30 s.", "Our DFT code, r²SCAN single point, 4 runs (1 k-point): from 27 s (72 atoms) to 49 s (73 atoms, spin-polarised) on 4 vCPUs (Intel Xeon), summing to 2.2 min.", "Its runs, timed or not, include those on the perfect crystal, and any on an element, but not those behind its hull of competing phases."]}}